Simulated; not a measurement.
{"formula": "NaAsBr4", "space_group": "C2/c", "property": "refractive index and optical absorption", "method": {"name": "r²SCAN+rVV10 by independent particles, moved to HSE06's gap, without excitons, local fields, phonons or spin–orbit coupling", "program": "dft", "known_error": "In our tests on 54 crystals with direct gaps over 1.2 eV, it missed the refractive index measured below the gap by 3% on average, while Abbe numbers were about a quarter too high, and absorption near the edge was often only half the measured."}, "notes": ["Local fields would lower the index and the absorption most for light polarised perpendicular to its layers. In our tests on four layered semiconductors, that index less the one within the layers was 0.2 to 0.6 too high, so a large birefringence may be half the real one, and a small one many times too small or of the wrong sign.", "The onsets share the error of HSE06's gap. In our tests on 150 semiconductors to which it gave 1 to 4 eV, HSE06 missed the measured gap by 0.3 eV on average, and was up to about 1 eV too narrow in ionic ones.", "Coordinates of k are in the reciprocal axes of the conventional cell.", "The remaining notes are on the crystal's structure and ground state.", "The gap of a halide in r²SCAN+rVV10 is typically 25 to 35% too narrow, by our tests."], "caution": "Some of these results are doubtful; see the notes after them.", "values": {"refractive_index_at_long_wavelengths": 2.17, "electronic_permittivity": 4.71, "refractive_index_at_589_nm": 2.3, "refractive_index_at_589_nm_by_polarisation": {"along b": 2.23, "along a": 2.25, "perpendicular to the ab plane": 2.43}, "birefringence_at_long_wavelengths": 0.143, "birefringence_at_589_nm": 0.197, "abbe_number": 11, "onset_of_direct_absorption_at_1_per_μm_eV": 3.55, "onset_above_band_gap_eV": 0.05, "onset_of_direct_absorption_at_10_per_μm_eV": 3.7, "direct_absorption_at_589_nm_per_μm": 0, "efficiency_of_an_ideal_solar_cell_0.5_μm_thick_by_direct_absorption_percent": 1.0}, "structure": {"cell": {"a": 8.19, "b": 15.457, "c": 6.804, "beta": 124.68}, "sites": [["Na", "4e", 0, 0.0786, 0.25], ["As", "4e", 0, 0.5844, 0.25], ["Br", "8f", 0.2017, 0.309, 0.7223], ["Br", "8f", 0.2461, 0.4385, 0.2247]], "relaxed_in": "r²SCAN+rVV10", "starting_structure": "a calculated one from the Alexandria database"}, "ground_state": {"method": "r²SCAN+rVV10", "program": "dft", "energy_above_hull_meV_per_atom": 37, "magnetic_order": "none"}, "notes_on_the_results": {"notes": ["Every transition is moved up by 0.54 eV, which makes the least direct gap 3.55 eV, as in HSE06. The band gap in HSE06 is 3.50 eV, and without phonons nothing is absorbed between the two.", "The transition across r²SCAN+rVV10's least direct gap, at a point near k = (0.19, 1, 0.1), is allowed: its Kane energy 2|p|²/m is 1.14 eV, as a mean over polarisations.", "Some polarisation reaches 1 per μm at 3.55 eV, and at 3.70 eV all of them do, a spread of 0.15 eV. The first polarisation lies at 57° from c and the last at 13° from a, 81° apart.", "Up to 11 eV, the mean ε₂, smoothed by 0.1 eV, has peaks of 9.4 at 4.9 eV, 2.9 at 8.1 eV and 4.6 at 9.9 eV.", "Spin–orbit coupling, which is left out, narrows the band gap by 0.06 eV, and may move the onsets by as much."]}, "run_times": {"this_property": ["HSE06 single point with band energies (12 atoms, 36 k-points, bands at 6 k-points): 10 s on 16 vCPUs (AMD EPYC).", "r²SCAN+rVV10 single point with independent-particle optics (12 atoms, 48 k-points, 115 bands, k·p interpolation between the k-points): 1.7 min on 4 vCPUs (Intel Xeon).", "r²SCAN+rVV10 single point with independent-particle optics (12 atoms, 48 k-points, 1 k-point for the optics, 27 empty bands): 58 s on 4 vCPUs (Intel Xeon).", "Together these used 13 vCPU-minutes."]}}